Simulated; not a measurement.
{"formula": "LiCrF4", "space_group": "P2_1/c", "property": "relaxed structure and formation energy", "method": {"name": "r²SCAN+U (U = 1 eV on Cr)", "program": "dft", "known_error": "On oxides and halides with a U in our tests, it missed measured formation enthalpies by 0.03 eV per atom and volumes by 1% on average. Its competing phases and elements may have used any of our builds. Put on one zero, their energies agreed within 0.13 meV per atom in nine of ten, but about one magnetic run in fifty ended in another state."}, "notes": ["A learned potential took the relaxation's first steps, and DFT finished it. No distortion of lower symmetry was looked for, except any that an order of spins or orbitals brings, so the crystal may be unstable against one.", "The hull is built from a list of measured and predicted phases of these elements, in the same method. Most of those were relaxed by a learned potential and then loosely by DFT, which in a few left the potential's cell as it was.", "The energies of the metals with a U, and of O₂, F₂ and Cl₂, each have a shift that is fitted to measured formation enthalpies.", "In our tests on fluorides of Cr and Co, the method favoured the metal's higher valence by about 0.2 eV per metal atom, which bears on the energy above the hull.", "A label such as F1 counts that element's sites, in the structure's order.", "The formation energy is relative to bcc Li, Cr's fitted energy and F₂'s fitted energy.", "In our tests on five chlorides and bromides, the gap in r²SCAN with a U was up to 1.5 eV too narrow. We have tested no fluoride, whose gap may be several eV too narrow.", "r²SCAN+U can choose the wrong magnetic order, or give one to a crystal that really has none."], "values": {"formation_energy_eV_per_atom": -3.1, "energy_above_hull_meV_per_atom": 6, "band_gap_eV": 3.37, "gap_is_direct": false, "least_direct_gap_eV": 3.39, "density_g_per_cm3": 3.54, "volume_Å3_per_atom": 10.54, "magnetic_order": "antiferromagnetic", "kind_of_order_is_decided_in_this_method": true, "net_moment_μB_per_formula_unit": 0.0, "dimensions_of_bonding": 3, "is_polar": false, "nearest_neighbours_Å": {"Cr–F": 1.88, "Li–F": 2.01}, "neighbours": {"Li": "6 F (2 at 2.01, 2 at 2.02 and 2 at 2.06 Å) [LiF₆ octahedron, angles 78 to 102°]", "Cr": "6 F (2 at 1.88, 2 at 1.93 and 2 at 1.94 Å) [CrF₆ octahedron, angles 85 to 95°]", "F1": "1 Cr at 1.88 Å and 2 Li at 2.01 and 2.02 Å", "F2": "2 Cr at 1.93 and 1.94 Å and 1 Li at 2.06 Å"}, "shortest_distances_of_other_pairs_Å": {"Li–Cr": 3.0, "Li–Li": 3.57, "Cr–Cr": 3.57}, "lowest_mixture_of_other_formulas": [{"formula": "Li3CrF6", "space_group": "C2/c", "share_of_atoms": 0.556, "formation_energy_eV_per_atom": -3.155, "structure_is_from": "the Materials Project"}, {"formula": "CrF3", "space_group": "R-3c", "share_of_atoms": 0.444, "formation_energy_eV_per_atom": -3.044, "structure_is_from": "the Materials Project"}], "energy_above_that_mixture_meV_per_atom": 5}, "structure": {"cell": {"a": 5.517, "b": 4.577, "c": 5.481, "beta": 113.95}, "sites": [["Li", "2a", 0, 0, 0], ["Cr", "2d", 0.5, 0, 0.5], ["F", "4e", 0.1739, 0.1969, 0.3588], ["F", "4e", 0.3558, 0.7211, 0.6706]], "relaxed_in": "r²SCAN+U (U = 1 eV on Cr)", "before_relaxation": {"source": "a calculated one from the Alexandria database", "space_group": "P2_1/c", "cell": {"a": 5.633, "b": 4.699, "c": 5.579, "beta": 113.64}, "sites": [["Li", "2a", 0, 0, 0], ["Cr", "2d", 0.5, 0, 0.5], ["F", "4e", 0.1729, 0.1897, 0.3608], ["F", "4e", 0.3589, 0.7167, 0.6689]]}}, "notes_on_the_results": {"notes": ["Through its 6 F, Li shares edges with 2 Cr, and corners with 4 Li (Li–F–Li 125°) and 4 Cr. Through its 6 F, Cr shares edges with 2 Li, and corners with 4 Li and 4 Cr (Cr–F–Cr 135°).", "The crystal lies 6 meV per atom above another structure of this formula, one built by analogy with a form of NaCrF₄, in space group P2_1/c too but with its atoms arranged differently. That structure has a formation energy of −3.106 eV per atom and 10.5 Å³ per atom, and is listed with 24 atoms in its primitive cell. On its own mesh of k-points, that structure's gap is 3.4 eV in r²SCAN+U (a full calculation may find another magnetic order, and a gap that differs by about 1 eV).", "The relaxed crystal is itself among the listed phases, one built by analogy with a form of LiVF₄.", "Occupations of the d shells' natural orbitals, out of 1 for each spin, with U = 1 eV on Cr: Cr, majority 0.98, 0.97 × 2, 0.26, 0.21 and minority 0.21, 0.18, 0.10, 0.09, 0.08.", "The band gap is indirect, from the zone-boundary point k = (0.5, 0.5, 0) to the zone-boundary point k = (0.5, 0, 0). The least direct gap lies at the zone-boundary point k = (0.5, 0, 0). Here k is in the reciprocal axes of the conventional cell."]}, "run_times": {"relaxation_and_ground_state": ["The learned potential PET-OMat, first guess at the structure, which DFT may not use (12 atoms): 10 s on 4 vCPUs (AMD EPYC).", "r²SCAN+U single point, 15 runs: from 8 s (12 atoms, 64 k-points, spin-polarised) to 19 s (24 atoms, 32 k-points, spin-polarised, light settings) on 4 vCPUs, summing to 3.1 min.", "r²SCAN+U single point, 4 runs (spin-polarised): from 5 s (24 atoms, 32 k-points, light settings) to 11 s (12 atoms, 288 k-points) on 16 vCPUs (AMD EPYC), summing to 30 s.", "r²SCAN+U relaxation (12 atoms, 64 k-points, spin-polarised, 8 steps): 10 s on 16 vCPUs (AMD EPYC).", "r²SCAN+U single point with band energies, 3 runs (12 atoms, 288 k-points, spin-polarised): from 9 s (bands at 15 k-points) to 27 s (bands at 262 k-points) on 16 vCPUs, summing to 51 s.", "Together these used 37 vCPU-minutes."]}}